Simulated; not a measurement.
{"compound": "W(C5H4tBu)2O", "formula": "C18H26OW", "g_per_mol": 442.2, "ligands_with_charges_guessed_from_their_bond_lengths": {"C5H4tBu": "CC(C)(C)c1cc[cH-]c1, bound by 5 C in the start", "O": "[O-2], bound by 1 O in the start"}, "crystal": "This packing is hypothetical. The start is the measured structure of Mo(C5H4tBu)2O (at 293 K, Shin et al., 2001, doi:10.1039/b100372k; COD 7010561), with its Mo replaced by W. A real crystal of the compound, if there is one, may pack or join in another way, which would probably make it less volatile. As it's used here, it's in C2/c and is made of molecules, with 2 C18H26OW in a primitive cell.", "method": "Plane-wave PAW DFT in VASP 6.6.1, at 520 eV, without spin–orbit coupling. rev-vdW-DF2 relaxed the crystal, with its cell and in its starting symmetry unless a mode at Γ proved clearly unstable, and the free molecule. r²SCAN-D4, r²SCAN+rVV10 and, in all but the dearest crystals, PBE0-D4 are single points on those structures. The compound is taken to stay this crystal and to evaporate whole: melting, other crystal forms, the loss of a ligand and decomposition weren't calculated, so a value doesn't show that it can be sublimed. Each molecule is in a cube that keeps it over 9 Å from its images, with a dipole correction. The crystal's k-mesh is 3×2×1 for its energies, in a primitive cell of 6.3×8.2×17.4 Å. PBE0's exact exchange is cut off at 7 Å in both phases. No larger or smaller molecule was tried in the vapour. Its vibrations weren't calculated, so it has no vapour pressure, and the crystal's stability is untested.", "known_errors": ["In a check against measurements, rev-vdW-DF2 met our marks for enthalpies and temperatures, but missed our mark for changes between like compounds. They're mostly halides, carbonyls, cyclopentadienyls and β-diketonates, with no amide or alkoxide. Some vibrations, single points and gases' shapes were redone after its first scores.", "On 69 measured crystals the enthalpy's mean error was 13% in rev-vdW-DF2, 13% in r²SCAN-D4, 19% in r²SCAN+rVV10 and 11% in PBE0-D4, with biases of +8%, +3%, +17% and +3%. Part of that is the measurements', as two of one compound differ by 13% on average, in the 39 that have several. In rev-vdW-DF2 the change between 92 like pairs was off by 14 kJ/mol (81% of its mean size), with the right sign in 40 of the 53 changes of 10 kJ/mol or more.", "On 29, the kelvins at which a measured pressure is reached were off by 8%, 12%, 8% and 12%, in that order of methods, and the pressures by a mean 1.0, 1.6, 1.0 and 1.7 powers of ten. For the 16 metal-organics, hypothetical packings included, log10 of the calculated pressure over the measured one averaged +1.2, +1.9, +0.1 and +2.4, and 9 M(acac)3's entropies of sublimation were 12 to 20% too high, which r²SCAN+rVV10's high enthalpies offset.", "Hypothetical packings were off by 24% in 25 enthalpies and 15% in 6 temperatures, in rev-vdW-DF2. The worst temperature, ZrBr4's, was off by -44%.", "A second DFT program, our DFT code, repeated 44 early crystals' static energies on the same structures. It differed by a mean 1.5% in r²SCAN+rVV10, but was always lower in rev-vdW-DF2: by 4 to 7% for compounds with carbon, and by up to 18% for halides.", "In small crystals, 680 eV (six tested) or finer grids (five) moved the static energies by 0.6% at most. Another 3 Å on the least vacuum and the mesh's least repeat (eleven) moved them by up to 0.3%, or 2% in SbI3. A larger cell for the vibrations moved six crystals' entropies by up to 1.6%, and their lowest optical modes by up to 7%, but in 39 whose first cell had forces of over 0.04 eV/Å it moved the entropy by up to 6%, and in 17 of those a low mode by 10 to 58%. ", "For a random 30 early molecules of over 35 atoms, a longer search of the gas's shapes, from another seed, gained at most 0.6 kJ/mol (0.3% of the static energy). "], "spin": {"net_unpaired_electrons": "0", "about": "The lowest that was found in r²SCAN, for the molecule in its starting shape. It's held in both phases, with the crystal's molecules parallel.", "others_in_kJ_per_mol_above_it": {"2": 154}}, "sublimation": [{"change": "W(C5H4tBu)2O, crystal → W(C5H4tBu)2O, gas", "static_energy_kJ_per_mol": {"rev-vdW-DF2": 128.9, "r²SCAN-D4": 112.8, "r²SCAN+rVV10": 131.6, "PBE0-D4": 111.6, "range": "20.0 kJ/mol, 16% of their mean size"}, "enthalpy_at_298_K_kJ_per_mol_guessed_as_2RT_less": {"rev-vdW-DF2": 123.9, "r²SCAN-D4": 107.8, "r²SCAN+rVV10": 126.6, "PBE0-D4": 106.7, "range": "19.9 kJ/mol, 17% of their mean size"}}], "parts_of_the_first_static_energy_kJ_per_mol": {"parting_the_rigid_molecules_in_rev-vdW-DF2": 135.1, "their_relaxing_in_the_gas_in_rev-vdW-DF2": -6.2, "the_D4_term_of_r²SCAN-D4": 70.8, "the_D4_term_of_PBE0-D4": 112.1}, "in_rev-vdW-DF2": {"mean_bonds_Å": {"relaxed_crystal": {"W–O": 1.758, "W–C": 2.378}, "gas": {"W–O": 1.751, "W–C": 2.381}}, "crystal": {"density_g_per_cm3": 1.817, "short_contacts_between_molecules_Å": {"O···H": 2.37, "O···C": 3.11, "H···H": 2.25}, "space_group": "C2/c", "hall_symbol": "-C 2yc", "cell_Å_and_degrees": [15.155, 6.299, 17.386, 90.0, 103.091, 90.0], "fractional_sites": "W 0.5000 0.6867 0.7500; O 0.5000 0.4076 0.7500; C 0.8758 0.3638 0.9694; C 0.7910 0.3578 0.8276; C 0.8488 0.0179 0.8955; C 0.8686 0.2553 0.8886; C 0.6122 0.7559 0.8643; C 0.5820 0.9645 0.8377; C 0.5372 0.6516 0.8849; C 0.9903 0.4845 0.8395; C 0.9582 0.2871 0.8653; H 0.8871 0.5361 0.9657; H 0.8131 0.3400 0.9905; H 0.9328 0.2989 0.0141; H 0.8032 0.5286 0.8207; H 0.7839 0.2816 0.7695; H 0.7265 0.3422 0.8463; H 0.9013 0.9396 0.9410; H 0.7835 0.9965 0.9126; H 0.8453 0.9371 0.8386; H 0.6809 0.6951 0.8725; H 0.6217 0.0849 0.8160; H 0.5375 0.4881 0.9050; H 0.9498 0.6243 0.8186"}, "gas": {"W(C5H4tBu)2O": {"search": "The learned potential OrbMol-v2 relaxed 24 shaken starts, with any groups turned, and no other isomer tried. DFT relaxed the shape that it has in the crystal's start, and the potential's lowest. The second ended lower, by 3.5 kJ/mol. One ring was then turned halfway to its next atom and it was relaxed again, which gained under 0.3 kJ/mol, if anything.", "ligand_atoms_at_bonding_distance": "W has 10 C and 1 O", "dipole_D": 2.79, "structure_Å": "W 0.504 -0.337 -0.139; O 0.336 0.098 -1.826; C -4.058 -1.744 -0.922; C -3.019 0.521 -1.224; C -2.457 -1.328 -2.816; C -1.007 2.806 1.686; C 1.231 3.941 1.788; C 0.136 3.498 -0.429; C -2.778 -0.993 -1.352; C 0.354 2.953 0.990; C 0.177 -2.588 0.422; C -0.405 -1.827 1.479; C 2.180 -0.275 1.729; C 2.710 -0.004 0.423; C -0.653 -2.392 -0.733; C -1.462 -1.031 0.930; C 1.208 0.687 2.034; C 2.092 1.223 -0.012; C -1.664 -1.458 -0.434; C 1.084 1.623 0.944; H -4.898 -1.461 -1.576; H -3.916 -2.834 -0.992; H -4.332 -1.501 0.117; H -3.262 0.809 -0.189; H -2.131 1.084 -1.544; H -3.870 0.814 -1.859; H -2.371 -2.416 -2.969; H -3.268 -0.965 -3.466; H -1.515 -0.850 -3.125; H -0.900 2.440 2.720; H -1.515 3.782 1.732; H -1.647 2.103 1.132; H 1.387 3.588 2.820; H 2.219 4.056 1.315; H 0.752 4.933 1.832; H 1.093 3.705 -0.933; H -0.424 2.777 -1.045; H -0.429 4.442 -0.386; H 0.995 -3.299 0.506; H -0.042 -1.774 2.500; H 2.413 -1.154 2.327; H 3.538 -0.523 -0.051; H -0.454 -2.814 -1.715; H -2.115 -0.369 1.493; H 0.572 0.676 2.917; H 2.286 1.712 -0.961"}}}, "run_times": ["r²SCAN single point on a molecule, to choose its spin, in VASP, 2 runs (46 atoms): 81 to 138 s each on 16 vCPUs (AMD EPYC).", "rev-vdW-DF2 relaxation of a crystal and its cell in VASP (92 atoms): 1,086 s on 16 vCPUs (Intel Xeon).", "single points on a crystal, up to r²SCAN+rVV10, in VASP (92 atoms): 392 s on 16 vCPUs (AMD EPYC).", "single points on a crystal, up to PBE0, in VASP (92 atoms): 1,958 s on 16 vCPUs (AMD EPYC).", "rev-vdW-DF2 single point on a molecule in its crystal's shape, in VASP (46 atoms): 110 s on 16 vCPUs (AMD EPYC).", "a search of a molecule's shapes, with the learned potential OrbMol-v2 (46 atoms): 250 s on 8 vCPUs (AMD EPYC).", "rev-vdW-DF2 relaxation of a molecule in VASP, 3 runs (46 atoms): 848 to 3,421 s each on 16 vCPUs (AMD EPYC, Intel Xeon).", "single points on a molecule, up to r²SCAN+rVV10, in VASP (46 atoms): 284 s on 16 vCPUs (Intel Xeon).", "single points on a molecule, up to PBE0, in VASP (46 atoms): 616 s on 16 vCPUs (AMD EPYC)."]}